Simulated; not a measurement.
{"material": "amorphous Mg₀.₅Y₀.₅O₀.₉₁N₀.₂₃ on monolayer WS₂", "family": "amorphous insulators on monolayer channels", "design": {"channel": "WS2", "host": "Y", "guest": "Mg", "share": 0.5, "nitrogen": 0.2}, "what": "one periodic stack of amorphous Mg₀.₅Y₀.₅O₀.₉₁N₀.₂₃ and monolayer WS₂, with two interfaces", "formula": "Mg29W12Y29H8N13O57S24", "method": "A stack is periodic, with one perfect trigonal prismatic sheet of 12 formula units between the two faces of a film of the insulator. The film was melted and quenched alone by the learned potential PET-MAD, with every mass set to 25 u, and four hydrogens on each face, which extra anions balance (two H₂O in an oxide). Restraints kept it within 21 Å, the anions apart, and each hydrogen on an anion near its face. That potential, with D3's dispersion, laid the sheet on the film and set the stack's height. Then r²SCAN+rVV10 relaxed its atoms for up to about eight steps at Γ, and r²SCAN at one other k-point lined up the sheet and the film's middle by the potentials at their atoms. The insulator's edges are medians over 6 cells of the glass alone, which PET-MAD quenched and r²SCAN relaxed. They are from PBE0 with 1/ε∞ of exact exchange, in one snapshot of PET-MAD's zero-point and 300 K vibrations. The sheet is cut from the 2H crystal, as r²SCAN+rVV10 relaxes that. Its edges are the free sheet's in HSE06, each moved as spin–orbit coupling moves r²SCAN's. The code is our DFT code, but for the crystal, the spin–orbit shifts and the glass's ε∞, which are VASP's.", "check_against_measurements": {"summary": "This method failed its check, against 20 barriers for holes by photoemission on MoS₂ and WS₂ of one or more layers. A change of insulator was 1.31 eV off (root mean square), where 0.5 was allowed and predicting no change gives 1.28. The values were 1.0 eV off, and the worst, one each of TiO₂ and ZnO, 2.5 eV. Three changes of channel on silica were 0.95 eV off, against 0.57. Six conduction edges by internal photoemission were from 0.4 eV too low to 1.4 eV too high. These figures are from before hydrogen was tethered to the anions in the melt. The channel's gap, which the barrier for electrons subtracts, is unchecked, as are the density, the permittivity and the bonds.", "properties": {}}, "caveats": ["The barriers rest on the dipoles of the film's faces, which the potential and the assumed amount of hydrogen set, and the standard errors leave that out. The potential feels no long-range field, and nothing keeps a film unpolarised. So a stack's barriers are for the film's middle, between faces whose own can differ by 2 eV. An insulator that is grown on a sheet may meet it quite differently, and its screening of the sheet's gap isn't included.", "A stack has a gap if r²SCAN gives it over 0.3 eV at its one k-point. The others are averaged in, and the mean is unsound if they are the majority.", "By our own rule, a cell is partly crystallised if its cations' strongest Bragg peak is over half a perfect crystal's. Glassy ones have 0.15 to 0.4 of it, and some lie between.", "The hybrid's gaps of these glasses can miss those of real films by about 2 eV either way. Silica's is 9.9 eV against a measured 8.9 (Afanas'ev and Stesmans, 2000).", "The quick quench leaves defects in some films, such as molecules of water, or silicon with under four anions."], "against_photoemission": "This very pair wasn't compared. In the check's Y₂O₃ on monolayer WS₂, the barrier for holes is 1.40 eV below one group's measured value. Nitrogen moves the valence edge, and this design may miss by another amount.", "this_stack": {"electron_barrier_ev": null, "hole_barrier_ev": null, "r2scan_gap_at_one_k_point_ev": 0.103}, "mean_of_all_stacks": {"electron_barrier_ev": null, "hole_barrier_ev": null, "percent_with_a_gap": 31.25}, "partly_crystallised": false, "strongest_bragg_peak_of_the_cations": 0.25, "closest_pair_across_without_hydrogen": {"atoms": "S–Mg", "angstrom": 2.8}, "hydrogens_on_no_anion": 0, "oxygens_with_two_or_more_hydrogens": 0, "quench_ps": 15.0, "structure_from_learned_potential": {"lattice_angstrom": [[10.97, 0.0, 0.0], [-5.485, 9.5, 0.0], [0.0, 0.0, 24.696]], "sites_fractional": [["W", 0.1378, 0.6043, 0.0623], ["S", 0.8056, 0.2721, 0.0008], ["S", 0.8053, 0.2717, 0.1285], ["W", 0.3049, 0.9387, 0.0629], ["S", 0.9694, 0.603, 0.9998], ["S", 0.9735, 0.6081, 0.1262], ["W", 0.1391, 0.1059, 0.0636], ["S", 0.8034, 0.7715, 0.0008], ["S", 0.807, 0.7737, 0.1259], ["W", 0.3052, 0.4386, 0.0638], ["S", 0.972, 0.1064, 0.0005], ["S", 0.9728, 0.1056, 0.1276], ["W", 0.4718, 0.7711, 0.0633], ["S", 0.1373, 0.4377, 0.9996], ["S", 0.1394, 0.4408, 0.1271], ["W", 0.4706, 0.2707, 0.0655], ["S", 0.139, 0.9395, 0.9993], ["S", 0.1393, 0.9393, 0.1262], ["W", 0.6378, 0.6055, 0.0648], ["S", 0.3075, 0.2723, 0.0012], ["S", 0.3035, 0.2723, 0.1279], ["W", 0.8056, 0.9405, 0.064], ["S", 0.472, 0.6039, 0.0008], ["S", 0.4709, 0.6057, 0.1276], ["W", 0.6392, 0.1063, 0.0643], ["S", 0.306, 0.7724, 0.9993], ["S", 0.3033, 0.7697, 0.1248], ["W", 0.8063, 0.4374, 0.0647], ["S", 0.4739, 0.1072, 0.0012], ["S", 0.4708, 0.1036, 0.1273], ["W", 0.9731, 0.7735, 0.0628], ["S", 0.6383, 0.4363, 0.0038], ["S", 0.6392, 0.4393, 0.1282], ["W", 0.9717, 0.2723, 0.0644], ["S", 0.6389, 0.9401, 0.0009], ["S", 0.6364, 0.938, 0.1271], ["O", 0.9805, 0.6988, 0.3994], ["Mg", 0.437, 0.9906, 0.3817], ["Y", 0.222, 0.3038, 0.6212], ["O", 0.4301, 0.1108, 0.5313], ["O", 0.9256, 0.743, 0.5667], ["O", 0.4441, 0.0669, 0.7121], ["O", 0.5701, 0.786, 0.8882], ["Y", 0.3452, 0.6781, 0.3574], ["Mg", 0.1012, 0.3238, 0.2972], ["Mg", 0.0871, 0.2587, 0.8608], ["O", 0.3365, 0.053, 0.8798], ["Mg", 0.6429, 0.9244, 0.8317], ["Mg", 0.0216, 0.3038, 0.7482], ["O", 0.608, 0.225, 0.2698], ["N", 0.3932, 0.3674, 0.684], ["Y", 0.8415, 0.829, 0.2468], ["N", 0.2905, 0.8693, 0.6171], ["O", 0.0637, 0.3661, 0.4987], ["O", 0.7917, 0.9094, 0.5341], ["Y", 0.4495, 0.561, 0.8586], ["Mg", 0.5889, 0.2848, 0.3454], ["O", 0.5832, 0.6964, 0.6625], ["O", 0.0259, 0.6535, 0.8613], ["O", 0.5629, 0.5675, 0.7796], ["Y", 0.5682, 0.0153, 0.2508], ["Y", 0.9799, 0.4924, 0.3483], ["Y", 0.7523, 0.6414, 0.3652], ["Y", 0.461, 0.7875, 0.6228], ["O", 0.8365, 0.0735, 0.8581], ["Y", 0.1561, 0.6278, 0.7893], ["O", 0.497, 0.3437, 0.4592], ["O", 0.729, 0.5398, 0.6716], ["Y", 0.746, 0.7367, 0.7289], ["N", 0.883, 0.8528, 0.3332], ["O", 0.0955, 0.0806, 0.8505], ["O", 0.2147, 0.2382, 0.5388], ["O", 0.7157, 0.935, 0.2557], ["Mg", 0.7607, 0.7721, 0.594], ["N", 0.1134, 0.1417, 0.2939], ["Mg", 0.6668, 0.8734, 0.3316], ["O", 0.1693, 0.7091, 0.3191], ["Mg", 0.538, 0.3854, 0.7491], ["Mg", 0.1492, 0.715, 0.4375], ["O", 0.7637, 0.1482, 0.4955], ["O", 0.3401, 0.9129, 0.2308], ["Mg", 0.3009, 0.2052, 0.859], ["Mg", 0.9656, 0.4642, 0.5297], ["Mg", 0.4257, 0.4313, 0.4088], ["O", 0.145, 0.6487, 0.5137], ["Mg", 0.4908, 0.5354, 0.2916], ["O", 0.0598, 0.1464, 0.7422], ["O", 0.1783, 0.0708, 0.6541], ["Y", 0.5976, 0.7881, 0.4575], ["O", 0.1708, 0.9065, 0.4754], ["O", 0.9842, 0.1796, 0.6163], ["Mg", 0.1276, 0.5593, 0.6444], ["Y", 0.3888, 0.5727, 0.7244], ["O", 0.7698, 0.4601, 0.3355], ["Y", 0.2824, 0.5578, 0.5175], ["Mg", 0.2881, 0.8597, 0.7091], ["N", 0.2907, 0.5154, 0.2837], ["O", 0.7828, 0.395, 0.886], ["O", 0.5861, 0.055, 0.8072], ["Mg", 0.258, 0.1749, 0.7269], ["N", 0.9672, 0.4606, 0.2534], ["Y", 0.7469, 0.4399, 0.2475], ["Y", 0.11, 0.8804, 0.8484], ["O", 0.7409, 0.9667, 0.4005], ["N", 0.0173, 0.383, 0.8277], ["O", 0.3437, 0.6262, 0.8049], ["Mg", 0.554, 0.5116, 0.6399], ["O", 0.6065, 0.1712, 0.402], ["O", 0.0722, 0.6796, 0.6956], ["Y", 0.4365, 0.0961, 0.6267], ["O", 0.634, 0.567, 0.57], ["Y", 0.9427, 0.8173, 0.4832], ["Y", 0.9724, 0.0688, 0.3721], ["N", 0.2277, 0.8614, 0.7858], ["Y", 0.1007, 0.8668, 0.3316], ["O", 0.2267, 0.2725, 0.4031], ["Y", 0.8657, 0.469, 0.7009], ["O", 0.1543, 0.4825, 0.7146], ["Y", 0.1459, 0.6883, 0.234], ["O", 0.5561, 0.6743, 0.3538], ["Mg", 0.7997, 0.535, 0.588], ["O", 0.6846, 0.6047, 0.2605], ["Y", 0.6222, 0.2415, 0.4872], ["N", 0.9578, 0.2721, 0.3652], ["Y", 0.3214, 0.8746, 0.5234], ["O", 0.8942, 0.7953, 0.8033], ["Mg", 0.1141, 0.364, 0.4225], ["O", 0.8821, 0.8574, 0.6608], ["Mg", 0.6354, 0.514, 0.4975], ["O", 0.3001, 0.0513, 0.3647], ["O", 0.283, 0.5391, 0.6081], ["O", 0.3637, 0.8272, 0.4276], ["Mg", 0.9852, 0.0539, 0.673], ["O", 0.3889, 0.2257, 0.7893], ["O", 0.7306, 0.4282, 0.7764], ["N", 0.4807, 0.798, 0.531], ["O", 0.1531, 0.5507, 0.4052], ["Mg", 0.7747, 0.1549, 0.411], ["O", 0.7223, 0.6776, 0.4509], ["Y", 0.267, 0.1443, 0.4716], ["Mg", 0.6645, 0.9917, 0.5485], ["O", 0.2839, 0.3616, 0.8834], ["Y", 0.068, 0.834, 0.6347], ["N", 0.9203, 0.4427, 0.613], ["O", 0.7791, 0.4526, 0.5111], ["O", 0.0222, 0.0403, 0.458], ["O", 0.7347, 0.9172, 0.7625], ["O", 0.4138, 0.7835, 0.7085], ["Y", 0.9731, 0.1455, 0.525], ["Mg", 0.8347, 0.229, 0.6351], ["N", 0.6248, 0.043, 0.6235], ["Mg", 0.9825, 0.4756, 0.8934], ["N", 0.8209, 0.2437, 0.7215], ["Y", 0.6276, 0.0242, 0.7185], ["O", 0.4795, 0.3824, 0.3382], ["O", 0.6351, 0.5648, 0.899], ["Mg", 0.9314, 0.0015, 0.8], ["O", 0.409, 0.573, 0.4479], ["Mg", 0.4074, 0.052, 0.7962], ["Mg", 0.2927, 0.2137, 0.337], ["Y", 0.7736, 0.2647, 0.8177], ["O", 0.0248, 0.7887, 0.2465], ["Y", 0.793, 0.5759, 0.8428], ["O", 0.4982, 0.9036, 0.3253], ["H", 0.3166, 0.9701, 0.2083], ["H", 0.2792, 0.513, 0.2424], ["H", 0.9587, 0.3902, 0.2243], ["H", 0.1242, 0.1164, 0.2552], ["H", 0.3917, 0.0478, 0.9089], ["H", 0.8463, 0.0561, 0.8956], ["H", 0.6382, 0.7897, 0.9136], ["H", 0.6228, 0.493, 0.9245]]}, "structure_after_r2scan": {"lattice_angstrom": [[10.97, 0.0, 0.0], [-5.485, 9.5, 0.0], [0.0, 0.0, 24.696]], "sites_fractional": [["W", 0.1482, 0.5628, 0.0636], ["S", 0.8165, 0.2319, 0.0001], ["S", 0.8151, 0.2311, 0.1286], ["W", 0.3137, 0.8973, 0.0629], ["S", 0.9814, 0.5618, 0.9999], ["S", 0.9822, 0.5668, 0.1266], ["W", 0.1491, 0.0646, 0.0631], ["S", 0.8139, 0.7313, 0.9994], ["S", 0.8166, 0.731, 0.1261], ["W", 0.3146, 0.3976, 0.0641], ["S", 0.9814, 0.0654, 0.0003], ["S", 0.9825, 0.0633, 0.1277], ["W", 0.4816, 0.7298, 0.0635], ["S", 0.1472, 0.396, 0.0003], ["S", 0.1485, 0.3977, 0.1282], ["W", 0.4812, 0.2314, 0.0643], ["S", 0.1487, 0.8988, 0.9986], ["S", 0.1475, 0.8977, 0.1262], ["W", 0.6472, 0.5646, 0.0636], ["S", 0.3162, 0.2324, 0.0001], ["S", 0.3139, 0.2303, 0.1277], ["W", 0.8151, 0.8981, 0.0637], ["S", 0.4798, 0.5633, 0.0003], ["S", 0.4814, 0.5643, 0.1278], ["W", 0.6506, 0.0662, 0.0639], ["S", 0.315, 0.7301, 0.9998], ["S", 0.3151, 0.7307, 0.1264], ["W", 0.8154, 0.3964, 0.0641], ["S", 0.4829, 0.0657, 0.0005], ["S", 0.4819, 0.064, 0.1266], ["W", 0.9829, 0.7327, 0.0623], ["S", 0.6486, 0.3968, 0.0014], ["S", 0.649, 0.3992, 0.1277], ["W", 0.981, 0.2313, 0.0648], ["S", 0.6491, 0.8993, 0.001], ["S", 0.6474, 0.8968, 0.127], ["O", 0.9809, 0.7124, 0.3985], ["Mg", 0.4315, 0.0053, 0.3801], ["Y", 0.2217, 0.3232, 0.6214], ["O", 0.4301, 0.127, 0.5319], ["O", 0.9278, 0.7622, 0.5673], ["O", 0.4407, 0.0834, 0.7131], ["O", 0.5763, 0.7901, 0.8872], ["Y", 0.3504, 0.6917, 0.3623], ["Mg", 0.0921, 0.3479, 0.294], ["Mg", 0.0834, 0.2726, 0.8605], ["O", 0.3239, 0.0578, 0.8846], ["Mg", 0.6358, 0.9333, 0.8314], ["Mg", 0.0193, 0.3161, 0.7477], ["O", 0.6284, 0.2484, 0.264], ["N", 0.3944, 0.3806, 0.6848], ["Y", 0.8336, 0.8337, 0.243], ["N", 0.2867, 0.8833, 0.6181], ["O", 0.064, 0.379, 0.5011], ["O", 0.787, 0.9227, 0.5341], ["Y", 0.4461, 0.5651, 0.8592], ["Mg", 0.5927, 0.301, 0.3389], ["O", 0.5786, 0.7082, 0.6633], ["O", 0.017, 0.6652, 0.8615], ["O", 0.5648, 0.5794, 0.7819], ["Y", 0.5614, 0.0267, 0.2512], ["Y", 0.9732, 0.5004, 0.3572], ["Y", 0.7552, 0.6617, 0.3657], ["Y", 0.4554, 0.7976, 0.6229], ["O", 0.8294, 0.0863, 0.8579], ["Y", 0.1554, 0.639, 0.7883], ["O", 0.4953, 0.3592, 0.4593], ["O", 0.7379, 0.567, 0.6706], ["Y", 0.7444, 0.7519, 0.7282], ["N", 0.8874, 0.8685, 0.3274], ["O", 0.0864, 0.0898, 0.854], ["O", 0.2093, 0.2448, 0.5411], ["O", 0.7077, 0.9431, 0.2516], ["Mg", 0.7604, 0.7877, 0.5943], ["N", 0.1136, 0.174, 0.2902], ["Mg", 0.6671, 0.8874, 0.3293], ["O", 0.1665, 0.7044, 0.3229], ["Mg", 0.532, 0.3949, 0.7509], ["Mg", 0.1512, 0.7344, 0.4382], ["O", 0.7564, 0.1568, 0.4941], ["O", 0.3257, 0.8966, 0.2308], ["Mg", 0.2928, 0.212, 0.8626], ["Mg", 0.9666, 0.4789, 0.5306], ["Mg", 0.4251, 0.4431, 0.4072], ["O", 0.1421, 0.6656, 0.514], ["Mg", 0.4899, 0.5504, 0.2897], ["O", 0.0574, 0.1589, 0.7442], ["O", 0.1761, 0.0835, 0.6557], ["Y", 0.6062, 0.8092, 0.4602], ["O", 0.1725, 0.9244, 0.4737], ["O", 0.9842, 0.1966, 0.6175], ["Mg", 0.1258, 0.5717, 0.6446], ["Y", 0.3898, 0.5872, 0.7256], ["O", 0.771, 0.4812, 0.3347], ["Y", 0.2831, 0.5784, 0.5143], ["Mg", 0.2868, 0.8742, 0.7085], ["N", 0.2944, 0.5477, 0.2771], ["O", 0.7745, 0.4044, 0.8869], ["O", 0.578, 0.0655, 0.8094], ["Mg", 0.256, 0.1888, 0.7273], ["N", 0.9732, 0.4421, 0.2592], ["Y", 0.7785, 0.4843, 0.2474], ["Y", 0.1011, 0.8896, 0.8485], ["O", 0.7429, 0.9759, 0.3988], ["N", 0.0148, 0.3971, 0.8271], ["O", 0.3416, 0.6352, 0.8071], ["Mg", 0.5562, 0.5257, 0.6403], ["O", 0.6024, 0.1871, 0.3993], ["O", 0.0725, 0.6915, 0.6983], ["Y", 0.4323, 0.1115, 0.627], ["O", 0.6341, 0.582, 0.5697], ["Y", 0.9451, 0.8356, 0.4839], ["Y", 0.9766, 0.085, 0.3709], ["N", 0.2258, 0.8752, 0.7863], ["Y", 0.095, 0.8603, 0.3264], ["O", 0.2269, 0.2835, 0.4023], ["Y", 0.8634, 0.484, 0.7014], ["O", 0.1568, 0.4928, 0.7141], ["Y", 0.1569, 0.6563, 0.2411], ["O", 0.5597, 0.6876, 0.3511], ["Mg", 0.8019, 0.553, 0.5871], ["O", 0.6762, 0.6158, 0.254], ["Y", 0.6204, 0.2563, 0.4859], ["N", 0.9527, 0.2829, 0.3686], ["Y", 0.3175, 0.8906, 0.525], ["O", 0.8898, 0.8082, 0.8039], ["Mg", 0.111, 0.3711, 0.4247], ["O", 0.8799, 0.875, 0.6614], ["Mg", 0.6357, 0.5297, 0.4969], ["O", 0.2892, 0.0515, 0.3539], ["O", 0.2805, 0.5546, 0.6062], ["O", 0.363, 0.8432, 0.4269], ["Mg", 0.986, 0.0706, 0.6736], ["O", 0.3818, 0.2386, 0.7924], ["O", 0.7261, 0.4388, 0.7765], ["N", 0.477, 0.8139, 0.5315], ["O", 0.1568, 0.5626, 0.4105], ["Mg", 0.767, 0.1602, 0.4106], ["O", 0.7278, 0.6957, 0.4511], ["Y", 0.2657, 0.1617, 0.4737], ["Mg", 0.6597, 0.0073, 0.5499], ["O", 0.2771, 0.37, 0.8875], ["Y", 0.0647, 0.8478, 0.6371], ["N", 0.9186, 0.458, 0.6138], ["O", 0.7803, 0.4673, 0.5098], ["O", 0.0211, 0.0572, 0.4586], ["O", 0.7288, 0.929, 0.7628], ["O", 0.4093, 0.7957, 0.7099], ["Y", 0.9692, 0.1584, 0.5263], ["Mg", 0.8333, 0.2439, 0.6361], ["N", 0.6227, 0.0595, 0.6246], ["Mg", 0.9742, 0.4872, 0.891], ["N", 0.8182, 0.2571, 0.7226], ["Y", 0.6227, 0.0368, 0.7184], ["O", 0.4752, 0.3927, 0.3353], ["O", 0.6187, 0.5444, 0.9012], ["Mg", 0.9253, 0.0143, 0.8006], ["O", 0.416, 0.5934, 0.4453], ["Mg", 0.4041, 0.0681, 0.7951], ["Mg", 0.2879, 0.2233, 0.3335], ["Y", 0.768, 0.2747, 0.8168], ["O", 0.9851, 0.7269, 0.2467], ["Y", 0.7841, 0.5876, 0.8413], ["O", 0.4994, 0.9197, 0.3256], ["H", 0.2905, 0.9444, 0.2086], ["H", 0.288, 0.5031, 0.2395], ["H", 0.8958, 0.3399, 0.2524], ["H", 0.1085, 0.1392, 0.2515], ["H", 0.3973, 0.0508, 0.9028], ["H", 0.8452, 0.0688, 0.8947], ["H", 0.6505, 0.8015, 0.911], ["H", 0.6202, 0.4629, 0.9155]]}, "definitions": "The barrier for holes is the channel's valence edge less the insulator's, and that for electrons is the insulator's conduction edge less the channel's. By our own rule, the glass's valence edge passes over one filled level for every 20 anions, which in oxides usually puts it 0.2 to 0.7 eV under the highest, and with nitrogen can put it further. Its conduction edge passes over up to as many empty levels that are spread over fewer than ten atoms.", "notes_on_the_results": {"why_null": "Most of this design's stacks have no gap, so charge can cross their interfaces and pin the line-up. The mean barriers are left null, as are those of each stack with no gap."}, "run_times": ["r²SCAN and HSE06 on the channel in our DFT code, 2 runs (3 to 12 atoms): 22 to 28 s each on 16 vCPUs (AMD EPYC, Intel Xeon).", "melt, quench and vibrations of the glass with PET-MAD, 6 runs (111 atoms): 2,197 to 2,276 s each on 4 vCPUs (AMD EPYC).", "r²SCAN relaxation of the glass in our DFT code, 6 runs (111 atoms): 124 to 615 s each on 16 vCPUs (AMD EPYC, Intel Xeon).", "levels of the glass in our DFT code, once with HSE06 and twice with dielectric-dependent PBE0, 6 runs (111 atoms): 266 to 409 s each on 16 vCPUs (AMD EPYC).", "melt and quench of the film with PET-MAD, 16 runs (136 atoms): 1,553 to 2,861 s each on 4 vCPUs (AMD EPYC).", "relaxation of the sheet on the film with PET-MAD and D3, 16 runs (172 atoms): 192 to 574 s each on 4 vCPUs (AMD EPYC, Intel Xeon).", "r²SCAN+rVV10 relaxation of the stack in our DFT code, 16 runs (172 atoms): 74 to 234 s each on 16 vCPUs (AMD EPYC)."]}